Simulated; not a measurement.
{"material": "amorphous SiO₂/largely crystalline HfO₂ with an oxide layer of 50% Ce and 50% Sc", "family": "dipole layers between amorphous silica and largely crystalline hafnia", "design": {"dopant": "Sc", "codopant": "Ce", "share": 50}, "added_cations_1e14_per_cm2": {"Ce": 3.63, "Sc": 3.63}, "method": "Learned potentials made this structure. NEP89 quenched the two films, and PET-MAD relaxed them, and then, with every mass set to 25 u, melted the middle of the stack at 5000 K, held it at 3200 K for 4.5 ps, cooled it to 1400 K in 9 ps and then to 100 K, and relaxed it. r²SCAN at 500 eV (PAW, Γ point, dipole correction) then relaxed it for up to 12 steps, towards 0.12 eV/Å. Atoms tagged 0 stayed where the potentials put them, and those tagged 2 moved as one body. The undoped stacks' and crystalline oxides' values were calculated beforehand in the DFT code, with the same PAW files. A threshold shift is the vacuum step of a blank, which is the same stack with a layer of HfO₂, less this stack's.", "check_against_measurements": "This method missed its check: for six elements, differences between mean shifts were 0.32 V off, where 0.25 was allowed and predicting no change gives 0.44. That supports a large change's direction, and not its size. The other quantities are unchecked. No measured shift was compared for Ce. Measured with Sc alone, in other stacks: −0.05 V for a whole film of its oxide, with fixed charge taken out (Adachi et al., ECS Transactions 11(4), 157, 2007).", "limits": "There is no silicon channel, gate metal or fixed charge, and the layer was put at the interface by hand. The potentials have no explicit long-range electrostatics. PET-MAD's energies favour large dipoles more than r²SCAN's do, so it probably exaggerates differences between layers. The slab's free faces can set its gap. The melt's height is fixed by an assumed volume for each oxide, which the added thickness mostly repeats.", "note": "This is one small glass. Its step scatters from glass to glass by 0.6 to 1.2 V, depending on the layer, so only the mean of many is a prediction. A state's shares are as the DFT code divides it among the atoms, and another division would give other shares.", "zero_of_the_shifts": "The blank only adds HfO₂ to HfO₂, which should shift nothing, yet its vacuum step lies 0.26 ± 0.05 V from that of the stack with no layer, for an unknown cause. So the zero of these shifts is unsure by about that much, and those from the blank were mostly more negative than the measured ones.", "threshold_shift_of_all_cells_V": {"mean": -0.417, "standard_error": 0.062, "cells": 126, "mean_from_the_stack_with_no_layer": -0.152}, "r2SCAN": {"vacuum_step_hafnia_less_silica_eV": -0.286, "slab_gap_eV": 1.224, "highest_filled_state_shares": {"Si": 0.0, "O": 0.95, "Hf": 0.04, "Ce": 0.0, "Sc": 0.0}, "lowest_empty_state_shares": {"Si": 0.0, "O": 0.05, "Hf": 0.0, "Ce": 0.95, "Sc": 0.0}, "threshold_shift_V": -1.132, "largest_force_left_eV_per_angstrom": 0.991, "dopants": {"Ce": {"effective_coordination_number": 4.23, "oxygen_bond_angstrom": 2.203, "share_of_its_oxygens_on_Si": 0.31, "share_of_its_oxygens_on_Hf": 0.5}, "Sc": {"effective_coordination_number": 4.86, "oxygen_bond_angstrom": 2.061, "share_of_its_oxygens_on_Si": 0.33, "share_of_its_oxygens_on_Hf": 0.56}}, "Si_O_Si_bridges": 41, "oxygens_on_one_Si": 13, "O_O_bonds": 0}, "structure_from_the_learned_potentials": {"cell_angstrom": [10.5, 10.5, 29.0], "elements": "Si O O Si Si Si Si O O Si Si O Si O O O O O O Si O O Si O O O O Si O Si O Si O O O O O O Si O O O Si O Si O Si Si O Si O Si Si O O Si O O O O O O O Si O Si O O O O O O O O O Hf Hf Hf O O O Hf O Hf O Hf O Hf Hf Hf O O O Hf O O Hf Hf O O Hf Hf O O O Hf O O Hf O O Hf O O O O O Hf Hf O O Hf O O Hf O O Hf Hf O O O O O O O O O O O Hf O O O O O Ce O O O Sc O O O O Ce O Sc O Sc Ce O Ce O O Sc", "tags": "0001100000110101011101100110010111110111010011111000110111100100101010101212122222122221221121121121212111221112112121221122122221112112112111221111111111111111111111", "positions_angstrom": [[0.76, 0.581, 5.877], [4.452, 4.374, 8.043], [8.65, 3.185, 6.766], [5.018, 4.14, 11.576], [10.004, 4.126, 10.576], [4.683, 7.5, 6.577], [5.706, 1.906, 5.97], [0.191, 9.733, 6.584], [2.17, 0.05, 5.225], [8.631, 1.666, 6.177], [6.082, 6.74, 10.507], [5.93, 5.116, 10.655], [9.533, 9.768, 7.726], [2.01, 3.25, 17.979], [4.379, 6.017, 5.964], [9.656, 9.107, 12.915], [1.183, 1.844, 6.802], [0.678, 3.062, 10.817], [10.391, 5.608, 11.164], [9.041, 2.731, 13.006], [5.341, 3.475, 5.705], [7.148, 9.72, 13.094], [10.167, 4.78, 14.891], [3.704, 10.429, 7.48], [3.813, 7.754, 7.932], [4.807, 0.616, 10.021], [1.16, 7.691, 12.244], [9.352, 4.511, 7.37], [2.787, 3.875, 6.066], [3.189, 5.06, 13.715], [4.206, 8.718, 5.586], [0.718, 6.166, 12.445], [10.291, 9.729, 9.151], [7.572, 7.238, 14.221], [9.16, 1.144, 12.672], [8.819, 3.596, 11.634], [7.197, 1.58, 5.427], [4.594, 7.395, 10.335], [3.237, 4.375, 9.145], [6.719, 7.434, 11.793], [8.646, 0.603, 7.42], [3.741, 3.668, 10.544], [1.56, 3.396, 7.014], [2.054, 3.38, 8.559], [3.278, 7.392, 9.398], [8.711, 5.07, 15.542], [1.267, 9.828, 9.838], [0.773, 9.188, 12.729], [2.1, 8.432, 9.698], [7.62, 7.162, 7.725], [9.89, 1.242, 5.184], [4.726, 0.668, 8.51], [6.617, 8.161, 13.256], [4.591, 5.138, 12.825], [8.622, 8.436, 7.722], [8.657, 10.27, 13.418], [7.06, 6.92, 9.224], [3.197, 1.344, 12.478], [5.643, 2.916, 12.352], [9.582, 4.357, 8.966], [0.354, 4.46, 6.735], [2.029, 0.636, 9.346], [4.675, 0.869, 5.25], [4.265, 4.461, 6.419], [8.765, 10.431, 15.022], [3.661, 10.243, 5.855], [2.685, 5.864, 9.393], [8.454, 5.859, 7.141], [2.069, 5.301, 12.577], [5.608, 1.663, 7.587], [1.082, 10.154, 11.43], [6.298, 7.531, 6.838], [2.999, 3.547, 14.246], [6.502, 1.601, 23.814], [9.856, 6.637, 18.079], [5.064, 1.6, 22.288], [5.922, 1.761, 18.417], [10.319, 5.095, 22.284], [6.176, 10.349, 22.001], [8.946, 5.094, 23.752], [3.65, 6.855, 21.808], [10.314, 1.599, 22.285], [0.617, 1.542, 16.318], [5.061, 8.601, 22.294], [3.648, 10.353, 21.806], [7.649, 10.348, 23.386], [8.908, 3.34, 21.8], [3.31, 6.798, 19.661], [7.652, 6.847, 23.386], [7.652, 3.344, 23.384], [1.793, 10.283, 18.108], [1.916, 6.69, 18.103], [3.69, 8.605, 23.766], [0.763, 5.029, 18.315], [7.476, 1.542, 19.759], [8.902, 6.85, 21.801], [3.336, 10.259, 19.674], [8.725, 10.407, 19.753], [1.25, 8.6, 23.813], [10.025, 5.078, 20.088], [2.399, 6.85, 23.39], [8.584, 3.381, 19.672], [6.185, 3.348, 21.993], [4.699, 3.392, 18.148], [0.768, 4.633, 16.082], [3.382, 3.322, 19.69], [0.935, 3.347, 21.993], [6.507, 5.096, 23.814], [0.766, 1.552, 18.471], [5.141, 8.156, 13.89], [7.033, 0.899, 16.98], [2.401, 3.347, 23.387], [7.477, 5.098, 19.907], [2.266, 8.535, 19.872], [0.928, 6.849, 22.0], [4.754, 8.536, 20.165], [0.926, 10.35, 22.0], [8.646, 6.821, 19.67], [2.397, 10.351, 23.39], [8.942, 8.599, 23.756], [2.203, 4.99, 19.859], [5.904, 8.562, 18.381], [3.692, 1.6, 23.762], [3.657, 3.346, 21.804], [6.025, 5.13, 18.34], [6.177, 6.85, 22.002], [1.255, 5.097, 23.813], [10.313, 8.6, 22.286], [5.068, 5.097, 22.289], [5.834, 5.577, 16.242], [7.233, 3.429, 18.023], [9.996, 8.604, 20.039], [8.898, 10.35, 21.799], [4.778, 5.135, 20.074], [4.79, 1.684, 20.178], [6.502, 8.599, 23.816], [2.289, 1.557, 19.878], [7.488, 8.846, 19.58], [1.25, 1.603, 23.814], [9.909, 3.249, 18.162], [4.572, 7.485, 15.706], [10.063, 1.599, 20.198], [3.696, 5.098, 23.758], [8.942, 1.594, 23.759], [3.183, 1.205, 15.589], [5.513, 2.96, 15.238], [4.518, 1.589, 13.904], [4.651, 6.918, 18.088], [10.399, 8.582, 16.446], [7.866, 2.776, 14.126], [2.226, 1.866, 10.854], [3.258, 8.744, 16.274], [7.275, 6.831, 18.149], [6.327, 8.481, 16.434], [3.333, 6.103, 14.9], [8.744, 1.68, 16.288], [10.427, 6.03, 13.869], [0.803, 8.355, 18.339], [1.513, 9.727, 14.008], [2.073, 2.889, 15.911], [6.583, 4.554, 14.599], [4.886, 10.391, 18.322], [8.614, 7.649, 16.106], [10.259, 3.388, 13.957], [9.576, 0.327, 18.025], [1.9, 10.116, 15.877]]}, "structure_after_r2SCAN": {"cell_angstrom": [10.5, 10.5, 29.0], "elements": "Si O O Si Si Si Si O O Si Si O Si O O O O O O Si O O Si O O O O Si O Si O Si O O O O O O Si O O O Si O Si O Si Si O Si O Si Si O O Si O O O O O O O Si O Si O O O O O O O O O Hf Hf Hf O O O Hf O Hf O Hf O Hf Hf Hf O O O Hf O O Hf Hf O O Hf Hf O O O Hf O O Hf O O Hf O O O O O Hf Hf O O Hf O O Hf O O Hf Hf O O O O O O O O O O O Hf O O O O O Ce O O O Sc O O O O Ce O Sc O Sc Ce O Ce O O Sc", "tags": "0001100000110101011101100110010111110111010011111000110111100100101010101212122222122221221121121121212111221112112121221122122221112112112111221111111111111111111111", "positions_angstrom": [[0.76, 0.581, 5.877], [4.452, 4.374, 8.043], [8.65, 3.185, 6.766], [4.835, 4.31, 11.709], [9.865, 4.271, 10.575], [4.683, 7.5, 6.577], [5.706, 1.906, 5.97], [0.191, 9.733, 6.584], [2.17, 0.05, 5.225], [8.631, 1.666, 6.177], [6.057, 6.732, 10.493], [5.921, 5.128, 10.81], [9.533, 9.768, 7.726], [1.5, 3.718, 17.687], [4.379, 6.017, 5.964], [9.498, 9.389, 12.738], [1.183, 1.844, 6.802], [0.507, 3.197, 10.88], [10.236, 5.793, 11.039], [8.834, 2.976, 12.962], [5.341, 3.475, 5.705], [6.985, 10.072, 12.621], [9.672, 5.181, 14.7], [3.704, 10.429, 7.48], [3.813, 7.754, 7.932], [5.003, 0.39, 9.965], [0.99, 7.886, 12.158], [9.352, 4.511, 7.37], [2.787, 3.875, 6.066], [2.959, 5.431, 13.688], [4.206, 8.718, 5.586], [0.461, 6.385, 12.362], [10.343, 9.778, 9.114], [7.452, 7.912, 14.077], [9.092, 1.414, 12.621], [8.615, 3.808, 11.58], [7.197, 1.58, 5.427], [4.554, 7.332, 10.32], [3.225, 4.396, 9.139], [6.69, 7.585, 11.682], [8.646, 0.603, 7.42], [3.694, 3.755, 10.58], [1.56, 3.396, 7.014], [2.054, 3.38, 8.559], [3.256, 7.394, 9.379], [8.162, 5.314, 15.227], [1.333, 9.9, 9.756], [0.612, 9.403, 12.596], [2.126, 8.485, 9.695], [7.62, 7.162, 7.725], [9.89, 1.242, 5.184], [4.726, 0.668, 8.51], [6.444, 8.548, 12.965], [4.302, 5.483, 12.733], [8.622, 8.436, 7.722], [8.446, 10.522, 13.186], [7.031, 6.843, 9.199], [2.876, 1.753, 12.559], [5.329, 3.186, 12.734], [9.582, 4.357, 8.966], [0.354, 4.46, 6.735], [2.127, 0.709, 9.31], [4.675, 0.869, 5.25], [4.265, 4.461, 6.419], [8.286, 10.589, 14.815], [3.661, 10.243, 5.855], [2.626, 5.88, 9.34], [8.454, 5.859, 7.141], [1.701, 5.386, 12.662], [5.608, 1.663, 7.587], [1.045, 10.338, 11.312], [6.298, 7.531, 6.838], [3.083, 4.034, 14.52], [5.921, 2.118, 23.511], [9.334, 7.233, 17.794], [4.483, 2.116, 21.985], [5.408, 2.242, 18.06], [9.738, 5.612, 21.981], [5.595, 10.865, 21.698], [8.366, 5.611, 23.449], [3.069, 7.372, 21.505], [9.733, 2.116, 21.982], [0.006, 1.946, 16.09], [4.48, 9.118, 21.99], [3.067, 10.87, 21.502], [7.068, 10.865, 23.083], [8.327, 3.856, 21.497], [2.796, 7.347, 19.353], [7.071, 7.364, 23.083], [7.072, 3.861, 23.081], [1.418, 10.802, 17.869], [1.374, 7.27, 17.865], [3.11, 9.122, 23.463], [0.248, 5.583, 18.055], [6.89, 2.185, 19.572], [8.321, 7.366, 21.498], [2.86, 10.799, 19.393], [8.04, 10.961, 19.411], [0.669, 9.117, 23.51], [9.475, 5.597, 19.756], [1.818, 7.366, 23.087], [8.053, 3.892, 19.37], [5.604, 3.865, 21.69], [4.209, 3.935, 17.88], [0.266, 5.162, 15.895], [2.862, 3.84, 19.388], [0.354, 3.864, 21.69], [5.927, 5.612, 23.51], [0.279, 2.038, 18.296], [4.948, 8.587, 13.547], [6.972, 0.762, 17.528], [1.82, 3.864, 23.084], [6.92, 5.584, 19.614], [1.742, 9.074, 19.658], [0.347, 7.366, 21.697], [4.225, 9.074, 19.826], [0.345, 10.867, 21.696], [8.087, 7.35, 19.394], [1.816, 10.867, 23.087], [8.362, 9.116, 23.453], [1.676, 5.502, 19.547], [5.426, 9.133, 18.072], [3.111, 2.117, 23.459], [3.076, 3.863, 21.501], [5.497, 5.658, 18.11], [5.596, 7.367, 21.699], [0.674, 5.614, 23.51], [9.732, 9.117, 21.983], [4.487, 5.614, 21.986], [5.304, 5.938, 15.94], [6.742, 3.926, 17.623], [9.412, 9.1, 19.81], [8.318, 10.867, 21.496], [4.224, 5.679, 19.784], [4.248, 2.175, 19.811], [5.922, 9.115, 23.513], [1.747, 2.092, 19.676], [6.942, 9.264, 19.389], [0.669, 2.12, 23.511], [9.403, 3.667, 17.878], [4.261, 7.966, 15.369], [9.473, 2.104, 19.9], [3.115, 5.615, 23.455], [8.361, 2.111, 23.456], [2.547, 1.65, 15.502], [5.492, 2.468, 15.75], [4.087, 1.576, 14.107], [4.179, 7.456, 17.764], [10.222, 9.142, 16.186], [7.651, 2.891, 14.081], [1.966, 1.946, 10.861], [3.105, 9.377, 15.889], [6.755, 7.337, 17.854], [5.967, 8.986, 16.126], [2.907, 6.707, 14.62], [8.31, 1.821, 16.179], [9.962, 6.384, 13.652], [0.249, 8.967, 18.241], [1.326, 10.038, 13.834], [1.471, 3.356, 15.664], [6.105, 4.382, 14.858], [4.355, 10.92, 17.972], [8.244, 8.342, 15.933], [10.002, 3.75, 13.876], [9.344, 0.549, 17.885], [1.398, 10.397, 15.756]]}, "run_times": ["melt and quench of 2 cells with the learned potential PET-MAD, 64 runs (166 atoms): 2,159 to 4,455 s each on 4 vCPUs (AMD EPYC, Intel Xeon).", "r²SCAN relaxation, 127 runs (166 atoms): 387 to 5,953 s each on 16 vCPUs (AMD EPYC, Intel Xeon).", "HSE06 single point, 4 runs (166 atoms): 468 to 1,099 s each on 16 vCPUs (AMD EPYC, Intel Xeon)."]}